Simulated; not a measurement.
{"material": "amorphous Mg₀.₅Sr₀.₅O₀.₆₁N₀.₂₆ on GaN", "family": "amorphous insulators on GaN and silicon carbide", "design": {"channel": "GaN", "host": "Mg", "guest": "Sr", "share": 0.5, "nitrogen": 0.3}, "what": "one periodic stack of amorphous Mg₀.₅Sr₀.₅O₀.₆₁N₀.₂₆ and GaN(0001), with two interfaces", "formula": "Ga120Mg34Sr34H18N140O47", "method": "Quenched from the melt with the learned potential PET-MAD, and partly relaxed in r²SCAN with the channel's inner planes held. The barriers use this stack's line-up, HSE06 edges for the channel, and dielectric-dependent PBE0 edges for the vibrating glass. The channel is two mirrored halves, whose backs are capped with hydrogen and face each other across a gap.", "check_against_measurements": {"summary": "Barriers for holes were compared with 18 photoemission values from three groups, mostly of simple oxides on GaN. A change of insulator within one group's values was 0.63 eV off, against 1.03 eV for predicting no change, but among the metal oxides alone it was hardly better than predicting no change. Barriers for electrons failed the same check (1.6 eV off, no better than no change), and oxynitrides, the interface's own dipole and the other properties are unchecked.", "properties": {"barrier for holes": {"bar": "missed, with an error in a change of 0.63 eV, where 0.5 was allowed and predicting no change gives 1.03", "least_change_taken_as_resolved": "0.65 eV"}}, "failed": {"barrier for electrons": "an error in a change of 1.63 eV, against a bar of 0.50 and 1.60 for predicting no change"}}, "caveats": ["By our own rule, a cell is partly crystallised if its cations' strongest Bragg peak is over half a perfect crystal's. Glassy ones have 0.15 to 0.4 of it, and some lie between.", "The hybrid's gaps of these glasses can miss those of real films by about 2 eV either way. Silica's is 9.9 eV against a measured 8.9 (Afanas'ev and Stesmans, 2000), and MgO's barriers on GaN are 2.3 eV for holes and 0.1 for electrons, against a measured 1.2 and 2.8 (Supardan and colleagues, 2019)."], "why_null": "On GaN, this method put the conduction edge about 3 eV too low for MgO, and 1.5 eV too high for an oxide of Al and Ti, so it gives no barrier for electrons for insulators like those.", "caution": "Some of these results are doubtful; see the notes after them.", "against_photoemission": "This very pair wasn't compared. In the check's MgO on GaN, the insulator's conduction edge over the channel's valence edge is 2.91 eV below one group's measured value, and the barrier for holes is 1.12 eV above one group's measured value. Nitrogen moves the valence edge, and this design may miss by another amount.", "quench_ps": 13.8, "partly_crystallised": false, "strongest_bragg_peak_of_the_cations": 0.155, "barriers_ev": {"electrons": null, "holes": -1.011}, "r2scan_gap_at_one_k_point_ev": 0.905, "largest_force_left_ev_angstrom": 0.052, "structure_from_learned_potential": {"lattice_angstrom": [[9.567, 5.524, 0.0], [-9.567, 5.524, 0.0], [0.0, 0.0, 54.148]], "sites_fractional": [["Ga", 0.0102, 0.517, 0.5189], ["Ga", 0.1548, 0.8148, 0.5174], ["Ga", 0.0057, 0.0052, 0.5196], ["Ga", 0.1735, 0.3586, 0.5189], ["Ga", 0.3271, 0.6508, 0.5189], ["Ga", 0.3339, 0.1693, 0.5197], ["Ga", 0.5117, 0.5027, 0.5077], ["Ga", 0.6647, 0.8254, 0.5191], ["Ga", 0.4681, 0.9674, 0.5219], ["Ga", 0.669, 0.3415, 0.5201], ["Ga", 0.8628, 0.6682, 0.5191], ["Ga", 0.832, 0.1666, 0.5199], ["N", 0.1759, 0.6664, 0.5037], ["N", 0.3217, 0.9953, 0.5074], ["N", 0.1694, 0.1802, 0.5084], ["N", 0.345, 0.5007, 0.5033], ["N", 0.4974, 0.8219, 0.5069], ["N", 0.5019, 0.3298, 0.5055], ["N", 0.6843, 0.6682, 0.5074], ["N", 0.8319, 0.9984, 0.508], ["N", 0.6541, 0.1582, 0.5109], ["N", 0.8343, 0.495, 0.5054], ["N", 0.0034, 0.8416, 0.5051], ["N", 0.996, 0.3372, 0.5074], ["Ga", 0.1675, 0.6666, 0.4691], ["Ga", 0.3318, 0.9988, 0.4711], ["Ga", 0.1672, 0.1689, 0.4715], ["Ga", 0.3315, 0.5002, 0.4682], ["Ga", 0.4989, 0.8319, 0.4709], ["Ga", 0.5, 0.329, 0.4692], ["Ga", 0.6731, 0.6714, 0.4696], ["Ga", 0.8339, 0.0005, 0.4712], ["Ga", 0.6641, 0.1645, 0.4723], ["Ga", 0.8334, 0.4991, 0.4701], ["Ga", 0.0008, 0.835, 0.4699], ["Ga", 0.9988, 0.334, 0.471], ["N", 0.0, 0.5, 0.4584], ["N", 0.1667, 0.8333, 0.4584], ["N", 0.0, 0.0, 0.4584], ["N", 0.1667, 0.3333, 0.4584], ["N", 0.3333, 0.6667, 0.4584], ["N", 0.3333, 0.1667, 0.4584], ["N", 0.5, 0.5, 0.4584], ["N", 0.6667, 0.8333, 0.4584], ["N", 0.5, 0.0, 0.4584], ["N", 0.6667, 0.3333, 0.4584], ["N", 0.8333, 0.6667, 0.4584], ["N", 0.8333, 0.1667, 0.4584], ["Ga", 0.0, 0.5, 0.4222], ["Ga", 0.1667, 0.8333, 0.4222], ["Ga", 0.0, 0.0, 0.4222], ["Ga", 0.1667, 0.3333, 0.4222], ["Ga", 0.3333, 0.6667, 0.4222], ["Ga", 0.3333, 0.1667, 0.4222], ["Ga", 0.5, 0.5, 0.4222], ["Ga", 0.6667, 0.8333, 0.4222], ["Ga", 0.5, 0.0, 0.4222], ["Ga", 0.6667, 0.3333, 0.4222], ["Ga", 0.8333, 0.6667, 0.4222], ["Ga", 0.8333, 0.1667, 0.4222], ["N", 0.1667, 0.6667, 0.4104], ["N", 0.3333, 1.0, 0.4104], ["N", 0.1667, 0.1667, 0.4104], ["N", 0.3333, 0.5, 0.4104], ["N", 0.5, 0.8333, 0.4104], ["N", 0.5, 0.3333, 0.4104], ["N", 0.6667, 0.6667, 0.4104], ["N", 0.8333, 1.0, 0.4104], ["N", 0.6667, 0.1667, 0.4104], ["N", 0.8333, 0.5, 0.4104], ["N", 0.0, 0.8333, 0.4104], ["N", 1.0, 0.3333, 0.4104], ["Ga", 0.1667, 0.6667, 0.3743], ["Ga", 0.3333, 1.0, 0.3743], ["Ga", 0.1667, 0.1667, 0.3743], ["Ga", 0.3333, 0.5, 0.3743], ["Ga", 0.5, 0.8333, 0.3743], ["Ga", 0.5, 0.3333, 0.3743], ["Ga", 0.6667, 0.6667, 0.3743], ["Ga", 0.8333, 1.0, 0.3743], ["Ga", 0.6667, 0.1667, 0.3743], ["Ga", 0.8333, 0.5, 0.3743], ["Ga", 0.0, 0.8333, 0.3743], ["Ga", 1.0, 0.3333, 0.3743], ["N", 0.0, 0.5, 0.3625], ["N", 0.1667, 0.8333, 0.3625], ["N", 0.0, 0.0, 0.3625], ["N", 0.1667, 0.3333, 0.3625], ["N", 0.3333, 0.6667, 0.3625], ["N", 0.3333, 0.1667, 0.3625], ["N", 0.5, 0.5, 0.3625], ["N", 0.6667, 0.8333, 0.3625], ["N", 0.5, 0.0, 0.3625], ["N", 0.6667, 0.3333, 0.3625], ["N", 0.8333, 0.6667, 0.3625], ["N", 0.8333, 0.1667, 0.3625], ["Ga", 0.0, 0.5, 0.3263], ["Ga", 0.1667, 0.8333, 0.3263], ["Ga", 0.0, 0.0, 0.3263], ["Ga", 0.1667, 0.3333, 0.3263], ["Ga", 0.3333, 0.6667, 0.3263], ["Ga", 0.3333, 0.1667, 0.3263], ["Ga", 0.5, 0.5, 0.3263], ["Ga", 0.6667, 0.8333, 0.3263], ["Ga", 0.5, 0.0, 0.3263], ["Ga", 0.6667, 0.3333, 0.3263], ["Ga", 0.8333, 0.6667, 0.3263], ["Ga", 0.8333, 0.1667, 0.3263], ["N", 0.1667, 0.6667, 0.3145], ["N", 0.3333, 1.0, 0.3145], ["N", 0.1667, 0.1667, 0.3145], ["N", 0.3333, 0.5, 0.3145], ["N", 0.5, 0.8333, 0.3145], ["N", 0.5, 0.3333, 0.3145], ["N", 0.6667, 0.6667, 0.3145], ["N", 0.8333, 1.0, 0.3145], ["N", 0.6667, 0.1667, 0.3145], ["N", 0.8333, 0.5, 0.3145], ["N", 0.0, 0.8333, 0.3145], ["N", 1.0, 0.3333, 0.3145], ["H", 0.3333, 1.0, 0.2957], ["H", 0.1667, 0.1667, 0.2957], ["H", 0.3333, 0.5, 0.2957], ["H", 0.5, 0.8333, 0.2957], ["H", 0.6667, 0.6667, 0.2957], ["H", 0.6667, 0.1667, 0.2957], ["H", 0.8333, 0.5, 0.2957], ["H", 0.0, 0.8333, 0.2957], ["H", 1.0, 0.3333, 0.2957], ["Ga", 0.008, 0.4948, 0.9994], ["Ga", 0.1528, 0.8249, 0.9965], ["Ga", 0.0082, 0.0063, 0.9976], ["Ga", 0.1602, 0.3324, 0.0066], ["Ga", 0.3342, 0.673, 0.9989], ["Ga", 0.3346, 0.1686, 0.0083], ["Ga", 0.4938, 0.4955, 0.9982], ["Ga", 0.6684, 0.837, 0.0102], ["Ga", 0.4941, 0.0007, 0.9986], ["Ga", 0.6719, 0.3342, 0.9941], ["Ga", 0.8332, 0.6728, 0.9973], ["Ga", 0.8278, 0.1602, 0.9985], ["N", 0.1682, 0.6679, 0.0118], ["N", 0.3258, 0.9958, 0.0117], ["N", 0.1685, 0.1706, 0.0143], ["N", 0.3306, 0.5013, 0.0111], ["N", 0.4995, 0.8376, 0.0127], ["N", 0.5047, 0.3369, 0.0112], ["N", 0.6605, 0.6625, 0.0115], ["N", 0.8389, 0.0018, 0.0125], ["N", 0.6639, 0.1664, 0.0105], ["N", 0.837, 0.5031, 0.009], ["N", 0.9956, 0.8356, 0.0116], ["N", 0.9903, 0.3226, 0.0136], ["Ga", 0.1662, 0.6671, 0.0473], ["Ga", 0.3317, 0.9959, 0.0482], ["Ga", 0.1649, 0.1654, 0.05], ["Ga", 0.335, 0.5023, 0.0481], ["Ga", 0.4967, 0.834, 0.049], ["Ga", 0.5043, 0.3362, 0.0481], ["Ga", 0.6673, 0.6632, 0.0485], ["Ga", 0.8382, 0.0045, 0.0487], ["Ga", 0.6663, 0.1674, 0.0466], ["Ga", 0.8338, 0.5003, 0.0461], ["Ga", 0.9998, 0.8332, 0.047], ["Ga", 0.9968, 0.3325, 0.0491], ["N", 0.0, 0.5, 0.0598], ["N", 0.1667, 0.8333, 0.0598], ["N", 0.0, 0.0, 0.0598], ["N", 0.1667, 0.3333, 0.0598], ["N", 0.3333, 0.6667, 0.0598], ["N", 0.3333, 0.1667, 0.0598], ["N", 0.5, 0.5, 0.0598], ["N", 0.6667, 0.8333, 0.0598], ["N", 0.5, 0.0, 0.0598], ["N", 0.6667, 0.3333, 0.0598], ["N", 0.8333, 0.6667, 0.0598], ["N", 0.8333, 0.1667, 0.0598], ["Ga", 0.0, 0.5, 0.0959], ["Ga", 0.1667, 0.8333, 0.0959], ["Ga", 0.0, 0.0, 0.0959], ["Ga", 0.1667, 0.3333, 0.0959], ["Ga", 0.3333, 0.6667, 0.0959], ["Ga", 0.3333, 0.1667, 0.0959], ["Ga", 0.5, 0.5, 0.0959], ["Ga", 0.6667, 0.8333, 0.0959], ["Ga", 0.5, 0.0, 0.0959], ["Ga", 0.6667, 0.3333, 0.0959], ["Ga", 0.8333, 0.6667, 0.0959], ["Ga", 0.8333, 0.1667, 0.0959], ["N", 0.1667, 0.6667, 0.1078], ["N", 0.3333, 1.0, 0.1078], ["N", 0.1667, 0.1667, 0.1078], ["N", 0.3333, 0.5, 0.1078], ["N", 0.5, 0.8333, 0.1078], ["N", 0.5, 0.3333, 0.1078], ["N", 0.6667, 0.6667, 0.1078], ["N", 0.8333, 1.0, 0.1078], ["N", 0.6667, 0.1667, 0.1078], ["N", 0.8333, 0.5, 0.1078], ["N", 0.0, 0.8333, 0.1078], ["N", 1.0, 0.3333, 0.1078], ["Ga", 0.1667, 0.6667, 0.1439], ["Ga", 0.3333, 1.0, 0.1439], ["Ga", 0.1667, 0.1667, 0.1439], ["Ga", 0.3333, 0.5, 0.1439], ["Ga", 0.5, 0.8333, 0.1439], ["Ga", 0.5, 0.3333, 0.1439], ["Ga", 0.6667, 0.6667, 0.1439], ["Ga", 0.8333, 1.0, 0.1439], ["Ga", 0.6667, 0.1667, 0.1439], ["Ga", 0.8333, 0.5, 0.1439], ["Ga", 0.0, 0.8333, 0.1439], ["Ga", 1.0, 0.3333, 0.1439], ["N", 0.0, 0.5, 0.1557], ["N", 0.1667, 0.8333, 0.1557], ["N", 0.0, 0.0, 0.1557], ["N", 0.1667, 0.3333, 0.1557], ["N", 0.3333, 0.6667, 0.1557], ["N", 0.3333, 0.1667, 0.1557], ["N", 0.5, 0.5, 0.1557], ["N", 0.6667, 0.8333, 0.1557], ["N", 0.5, 0.0, 0.1557], ["N", 0.6667, 0.3333, 0.1557], ["N", 0.8333, 0.6667, 0.1557], ["N", 0.8333, 0.1667, 0.1557], ["Ga", 0.0, 0.5, 0.1919], ["Ga", 0.1667, 0.8333, 0.1919], ["Ga", 0.0, 0.0, 0.1919], ["Ga", 0.1667, 0.3333, 0.1919], ["Ga", 0.3333, 0.6667, 0.1919], ["Ga", 0.3333, 0.1667, 0.1919], ["Ga", 0.5, 0.5, 0.1919], ["Ga", 0.6667, 0.8333, 0.1919], ["Ga", 0.5, 0.0, 0.1919], ["Ga", 0.6667, 0.3333, 0.1919], ["Ga", 0.8333, 0.6667, 0.1919], ["Ga", 0.8333, 0.1667, 0.1919], ["N", 0.1667, 0.6667, 0.2037], ["N", 0.3333, 1.0, 0.2037], ["N", 0.1667, 0.1667, 0.2037], ["N", 0.3333, 0.5, 0.2037], ["N", 0.5, 0.8333, 0.2037], ["N", 0.5, 0.3333, 0.2037], ["N", 0.6667, 0.6667, 0.2037], ["N", 0.8333, 1.0, 0.2037], ["N", 0.6667, 0.1667, 0.2037], ["N", 0.8333, 0.5, 0.2037], ["N", 0.0, 0.8333, 0.2037], ["N", 1.0, 0.3333, 0.2037], ["H", 0.3333, 1.0, 0.2225], ["H", 0.1667, 0.1667, 0.2225], ["H", 0.3333, 0.5, 0.2225], ["H", 0.5, 0.8333, 0.2225], ["H", 0.6667, 0.6667, 0.2225], ["H", 0.6667, 0.1667, 0.2225], ["H", 0.8333, 0.5, 0.2225], ["H", 0.0, 0.8333, 0.2225], ["H", 1.0, 0.3333, 0.2225], ["O", 0.1517, 0.9337, 0.7573], ["Sr", 0.153, 0.576, 0.8279], ["Sr", 0.4458, 0.429, 0.5639], ["N", 0.1333, 0.8122, 0.9626], ["N", 0.1477, 0.614, 0.6003], ["O", 0.3101, 0.9368, 0.9159], ["O", 0.971, 0.8822, 0.9123], ["O", 0.419, 0.2771, 0.9195], ["Sr", 0.6938, 0.6988, 0.7265], ["O", 0.4862, 0.3797, 0.6603], ["Sr", 0.6199, 0.7513, 0.9551], ["Sr", 0.8665, 0.5451, 0.5822], ["Sr", 0.3338, 0.4287, 0.6846], ["N", 0.8597, 0.2865, 0.7597], ["Sr", 0.0484, 0.3542, 0.5773], ["O", 0.6395, 0.7541, 0.9132], ["O", 0.5335, 0.115, 0.6428], ["Mg", 0.9433, 0.1618, 0.7479], ["O", 0.7174, 0.2786, 0.8659], ["Sr", 0.0349, 0.2094, 0.849], ["Mg", 0.73, 0.2354, 0.7918], ["O", 0.8468, 0.4186, 0.6767], ["N", 0.061, 0.0576, 0.9652], ["Sr", 0.2452, 0.125, 0.7205], ["O", 0.1736, 0.782, 0.8715], ["Sr", 0.9147, 0.7433, 0.8488], ["N", 0.1848, 0.6062, 0.9152], ["Mg", 0.0459, 0.6028, 0.8884], ["Mg", 0.2718, 0.0874, 0.8459], ["Mg", 0.3152, 0.7833, 0.8984], ["Sr", 0.3944, 0.8753, 0.6249], ["Mg", 0.0973, 0.7624, 0.6216], ["Mg", 0.511, 0.8312, 0.5703], ["O", 0.389, 0.8678, 0.7454], ["O", 0.8795, 0.5891, 0.902], ["Mg", 0.3534, 0.8645, 0.8527], ["Sr", 0.6774, 0.05, 0.8446], ["Sr", 0.3003, 0.079, 0.9497], ["O", 0.1782, 0.4869, 0.7881], ["O", 0.9342, 0.5702, 0.8254], ["Sr", 0.7315, 0.1242, 0.629], ["Mg", 0.6506, 0.133, 0.951], ["O", 0.794, 0.9569, 0.7396], ["N", 0.3791, 0.8773, 0.5533], ["O", 0.0719, 0.6247, 0.7353], ["Sr", 0.9254, 0.6726, 0.6718], ["O", 0.4791, 0.1389, 0.72], ["N", 0.0751, 0.2113, 0.7175], ["Mg", 0.1808, 0.1007, 0.7791], ["O", 0.2601, 0.5906, 0.6965], ["Sr", 0.5615, 0.5817, 0.8314], ["N", 0.3513, 0.2422, 0.7613], ["Mg", 0.5845, 0.2754, 0.8421], ["N", 0.822, 0.6149, 0.761], ["Sr", 0.2277, 0.7232, 0.7739], ["Mg", 0.7897, 0.5678, 0.8002], ["Mg", 0.1772, 0.4536, 0.8927], ["O", 0.8161, 0.7028, 0.9638], ["Sr", 0.2082, 0.9695, 0.5694], ["Sr", 0.3649, 0.2044, 0.6277], ["Sr", 0.9667, 0.4656, 0.6355], ["O", 0.0376, 0.4387, 0.8671], ["O", 0.6792, 0.3948, 0.5533], ["Mg", 0.3754, 0.041, 0.7556], ["O", 0.687, 0.6671, 0.8687], ["Mg", 0.7905, 0.7076, 0.9014], ["O", 0.3237, 0.8061, 0.818], ["Mg", 0.3962, 0.0047, 0.8107], ["N", 0.3895, 0.4244, 0.6054], ["O", 0.6383, 0.7896, 0.5531], ["N", 0.0853, 0.2589, 0.9141], ["N", 0.6659, 0.3239, 0.9598], ["O", 0.2277, 0.9575, 0.6129], ["Sr", 0.5028, 0.1434, 0.8952], ["O", 0.3472, 0.4644, 0.8794], ["Mg", 0.1507, 0.919, 0.8947], ["O", 0.156, 0.7286, 0.656], ["O", 0.6543, 0.0775, 0.9166], ["Sr", 0.6256, 0.046, 0.7431], ["Mg", 0.0017, 0.3025, 0.7898], ["Sr", 0.8716, 0.8779, 0.7789], ["Mg", 0.8711, 0.3904, 0.8433], ["Mg", 0.2518, 0.6218, 0.6616], ["O", 0.3646, 0.1911, 0.5533], ["N", 0.527, 0.1154, 0.7827], ["O", 0.8118, 0.1253, 0.9652], ["O", 0.0516, 0.4562, 0.969], ["Sr", 0.5755, 0.5781, 0.633], ["N", 0.0184, 0.6732, 0.5438], ["Sr", 0.9429, 0.5644, 0.9451], ["Mg", 0.9953, 0.0581, 0.8971], ["O", 0.1502, 0.4284, 0.6489], ["O", 0.784, 0.7368, 0.8137], ["N", 0.9395, 0.8209, 0.7074], ["N", 0.6048, 0.4034, 0.8148], ["O", 0.8299, 0.3108, 0.601], ["Sr", 0.6371, 0.1727, 0.5699], ["Mg", 0.1997, 0.6734, 0.5639], ["Sr", 0.2623, 0.7906, 0.7088], ["O", 0.4675, 0.9923, 0.9651], ["O", 0.479, 0.8228, 0.8766], ["O", 0.3773, 0.7001, 0.966], ["Mg", 0.2785, 0.2763, 0.897], ["Mg", 0.6606, 0.9297, 0.8981], ["Mg", 0.9981, 0.7579, 0.7389], ["O", 0.0172, 0.9905, 0.5531], ["O", 0.6167, 0.9591, 0.5974], ["Mg", 0.9348, 0.998, 0.712], ["Sr", 0.582, 0.3617, 0.7439], ["O", 0.8445, 0.1707, 0.5543], ["O", 0.4828, 0.4959, 0.9643], ["Mg", 0.9121, 0.489, 0.7547], ["O", 0.888, 0.6524, 0.6247], ["O", 0.4806, 0.4798, 0.7218], ["Mg", 0.3003, 0.8081, 0.9485], ["Mg", 0.4494, 0.2525, 0.7943], ["Sr", 0.2437, 0.4769, 0.9465], ["O", 0.8346, 0.0533, 0.8775], ["Sr", 0.8277, 0.9678, 0.5738], ["Mg", 0.988, 0.8647, 0.9495], ["Sr", 0.859, 0.2724, 0.9], ["O", 0.2639, 0.0907, 0.8104], ["Sr", 0.2791, 0.4132, 0.7514], ["Sr", 0.0184, 0.4093, 0.7039], ["N", 0.4458, 0.0712, 0.848], ["Mg", 0.5154, 0.6481, 0.8852], ["Mg", 0.2816, 0.5196, 0.6195], ["Mg", 0.5526, 0.3965, 0.9443], ["Sr", 0.5965, 0.266, 0.6788], ["N", 0.8703, 0.2428, 0.8201], ["Mg", 0.9847, 0.1631, 0.9477], ["N", 0.2183, 0.5075, 0.5456], ["O", 0.4211, 0.675, 0.6419], ["O", 0.0266, 0.1395, 0.7792], ["N", 0.1616, 0.0913, 0.8744]]}, "structure_after_r2scan": {"lattice_angstrom": [[9.567, 5.524, 0.0], [-9.567, 5.524, 0.0], [0.0, 0.0, 54.148]], "sites_fractional": [["Ga", 0.0085, 0.5164, 0.5188], ["Ga", 0.1541, 0.814, 0.5173], ["Ga", 0.0045, 0.0039, 0.5194], ["Ga", 0.1727, 0.3581, 0.5189], ["Ga", 0.3268, 0.6498, 0.5189], ["Ga", 0.3334, 0.1694, 0.5196], ["Ga", 0.5117, 0.5021, 0.5084], ["Ga", 0.6643, 0.8259, 0.5191], ["Ga", 0.4682, 0.9672, 0.5219], ["Ga", 0.6692, 0.3405, 0.5201], ["Ga", 0.8618, 0.6676, 0.5191], ["Ga", 0.8316, 0.1658, 0.5201], ["N", 0.1754, 0.6652, 0.5037], ["N", 0.3214, 0.9948, 0.5074], ["N", 0.1684, 0.1794, 0.5083], ["N", 0.345, 0.4999, 0.5033], ["N", 0.4967, 0.8213, 0.5068], ["N", 0.5021, 0.3295, 0.5056], ["N", 0.6837, 0.6683, 0.5074], ["N", 0.8316, 0.9982, 0.5078], ["N", 0.654, 0.1576, 0.5107], ["N", 0.8336, 0.4949, 0.5052], ["N", 0.003, 0.8405, 0.505], ["N", 0.9955, 0.337, 0.5074], ["Ga", 0.1676, 0.6665, 0.4691], ["Ga", 0.3317, 0.9988, 0.4712], ["Ga", 0.1669, 0.1689, 0.4715], ["Ga", 0.3319, 0.5002, 0.4684], ["Ga", 0.4989, 0.8319, 0.471], ["Ga", 0.5001, 0.3292, 0.4694], ["Ga", 0.6731, 0.6713, 0.4699], ["Ga", 0.8338, 0.0004, 0.4713], ["Ga", 0.664, 0.1644, 0.4725], ["Ga", 0.8333, 0.4991, 0.47], ["Ga", 0.0007, 0.8348, 0.4698], ["Ga", 0.9986, 0.3341, 0.4711], ["N", 0.0, 0.5, 0.4584], ["N", 0.1667, 0.8333, 0.4584], ["N", 0.0, 0.0, 0.4584], ["N", 0.1667, 0.3333, 0.4584], ["N", 0.3333, 0.6667, 0.4584], ["N", 0.3333, 0.1667, 0.4584], ["N", 0.5, 0.5, 0.4584], ["N", 0.6667, 0.8333, 0.4584], ["N", 0.5, 0.0, 0.4584], ["N", 0.6667, 0.3333, 0.4584], ["N", 0.8333, 0.6667, 0.4584], ["N", 0.8333, 0.1667, 0.4584], ["Ga", 0.0, 0.5, 0.4222], ["Ga", 0.1667, 0.8333, 0.4222], ["Ga", 0.0, 0.0, 0.4222], ["Ga", 0.1667, 0.3333, 0.4222], ["Ga", 0.3333, 0.6667, 0.4222], ["Ga", 0.3333, 0.1667, 0.4222], ["Ga", 0.5, 0.5, 0.4222], ["Ga", 0.6667, 0.8333, 0.4222], ["Ga", 0.5, 0.0, 0.4222], ["Ga", 0.6667, 0.3333, 0.4222], ["Ga", 0.8333, 0.6667, 0.4222], ["Ga", 0.8333, 0.1667, 0.4222], ["N", 0.1667, 0.6667, 0.4104], ["N", 0.3333, 1.0, 0.4104], ["N", 0.1667, 0.1667, 0.4104], ["N", 0.3333, 0.5, 0.4104], ["N", 0.5, 0.8333, 0.4104], ["N", 0.5, 0.3333, 0.4104], ["N", 0.6667, 0.6667, 0.4104], ["N", 0.8333, 1.0, 0.4104], ["N", 0.6667, 0.1667, 0.4104], ["N", 0.8333, 0.5, 0.4104], ["N", 0.0, 0.8333, 0.4104], ["N", 1.0, 0.3333, 0.4104], ["Ga", 0.1667, 0.6667, 0.3743], ["Ga", 0.3333, 1.0, 0.3743], ["Ga", 0.1667, 0.1667, 0.3743], ["Ga", 0.3333, 0.5, 0.3743], ["Ga", 0.5, 0.8333, 0.3743], ["Ga", 0.5, 0.3333, 0.3743], ["Ga", 0.6667, 0.6667, 0.3743], ["Ga", 0.8333, 1.0, 0.3743], ["Ga", 0.6667, 0.1667, 0.3743], ["Ga", 0.8333, 0.5, 0.3743], ["Ga", 0.0, 0.8333, 0.3743], ["Ga", 1.0, 0.3333, 0.3743], ["N", 0.0, 0.5, 0.3625], ["N", 0.1667, 0.8333, 0.3625], ["N", 0.0, 0.0, 0.3625], ["N", 0.1667, 0.3333, 0.3625], ["N", 0.3333, 0.6667, 0.3625], ["N", 0.3333, 0.1667, 0.3625], ["N", 0.5, 0.5, 0.3625], ["N", 0.6667, 0.8333, 0.3625], ["N", 0.5, 0.0, 0.3625], ["N", 0.6667, 0.3333, 0.3625], ["N", 0.8333, 0.6667, 0.3625], ["N", 0.8333, 0.1667, 0.3625], ["Ga", 0.0, 0.5, 0.3263], ["Ga", 0.1667, 0.8333, 0.3263], ["Ga", 0.0, 0.0, 0.3263], ["Ga", 0.1667, 0.3333, 0.3263], ["Ga", 0.3333, 0.6667, 0.3263], ["Ga", 0.3333, 0.1667, 0.3263], ["Ga", 0.5, 0.5, 0.3263], ["Ga", 0.6667, 0.8333, 0.3263], ["Ga", 0.5, 0.0, 0.3263], ["Ga", 0.6667, 0.3333, 0.3263], ["Ga", 0.8333, 0.6667, 0.3263], ["Ga", 0.8333, 0.1667, 0.3263], ["N", 0.1667, 0.6667, 0.3145], ["N", 0.3333, 1.0, 0.3145], ["N", 0.1667, 0.1667, 0.3145], ["N", 0.3333, 0.5, 0.3145], ["N", 0.5, 0.8333, 0.3145], ["N", 0.5, 0.3333, 0.3145], ["N", 0.6667, 0.6667, 0.3145], ["N", 0.8333, 1.0, 0.3145], ["N", 0.6667, 0.1667, 0.3145], ["N", 0.8333, 0.5, 0.3145], ["N", 0.0, 0.8333, 0.3145], ["N", 1.0, 0.3333, 0.3145], ["H", 0.3333, 1.0, 0.2957], ["H", 0.1667, 0.1667, 0.2957], ["H", 0.3333, 0.5, 0.2957], ["H", 0.5, 0.8333, 0.2957], ["H", 0.6667, 0.6667, 0.2957], ["H", 0.6667, 0.1667, 0.2957], ["H", 0.8333, 0.5, 0.2957], ["H", 0.0, 0.8333, 0.2957], ["H", 1.0, 0.3333, 0.2957], ["Ga", 0.0081, 0.4945, 0.9993], ["Ga", 0.1525, 0.8245, 0.9959], ["Ga", 0.0093, 0.0075, 0.9974], ["Ga", 0.1592, 0.331, 0.0052], ["Ga", 0.3337, 0.6727, 0.9988], ["Ga", 0.3337, 0.1684, 0.008], ["Ga", 0.494, 0.4967, 0.9982], ["Ga", 0.6687, 0.8372, 0.01], ["Ga", 0.4947, 0.0008, 0.9982], ["Ga", 0.6719, 0.3348, 0.994], ["Ga", 0.8336, 0.6749, 0.9972], ["Ga", 0.8276, 0.1604, 0.9983], ["N", 0.1679, 0.6678, 0.0117], ["N", 0.3264, 0.9962, 0.0114], ["N", 0.1684, 0.1708, 0.0143], ["N", 0.3298, 0.5006, 0.0111], ["N", 0.4999, 0.8377, 0.0126], ["N", 0.5044, 0.3369, 0.011], ["N", 0.6609, 0.6631, 0.0116], ["N", 0.8389, 0.0022, 0.0123], ["N", 0.664, 0.1667, 0.0105], ["N", 0.8379, 0.5045, 0.0088], ["N", 0.9963, 0.8365, 0.0115], ["N", 0.9904, 0.3227, 0.0134], ["Ga", 0.1661, 0.6673, 0.0472], ["Ga", 0.3316, 0.9959, 0.0479], ["Ga", 0.1649, 0.166, 0.0498], ["Ga", 0.334, 0.5015, 0.0478], ["Ga", 0.4967, 0.8342, 0.0487], ["Ga", 0.5042, 0.3362, 0.0478], ["Ga", 0.6672, 0.6632, 0.0483], ["Ga", 0.8383, 0.0046, 0.0485], ["Ga", 0.6663, 0.1675, 0.0465], ["Ga", 0.8341, 0.5007, 0.0458], ["Ga", 0.9999, 0.8335, 0.0468], ["Ga", 0.9971, 0.3324, 0.0488], ["N", 0.0, 0.5, 0.0598], ["N", 0.1667, 0.8333, 0.0598], ["N", 0.0, 0.0, 0.0598], ["N", 0.1667, 0.3333, 0.0598], ["N", 0.3333, 0.6667, 0.0598], ["N", 0.3333, 0.1667, 0.0598], ["N", 0.5, 0.5, 0.0598], ["N", 0.6667, 0.8333, 0.0598], ["N", 0.5, 0.0, 0.0598], ["N", 0.6667, 0.3333, 0.0598], ["N", 0.8333, 0.6667, 0.0598], ["N", 0.8333, 0.1667, 0.0598], ["Ga", 0.0, 0.5, 0.0959], ["Ga", 0.1667, 0.8333, 0.0959], ["Ga", 0.0, 0.0, 0.0959], ["Ga", 0.1667, 0.3333, 0.0959], ["Ga", 0.3333, 0.6667, 0.0959], ["Ga", 0.3333, 0.1667, 0.0959], ["Ga", 0.5, 0.5, 0.0959], ["Ga", 0.6667, 0.8333, 0.0959], ["Ga", 0.5, 0.0, 0.0959], ["Ga", 0.6667, 0.3333, 0.0959], ["Ga", 0.8333, 0.6667, 0.0959], ["Ga", 0.8333, 0.1667, 0.0959], ["N", 0.1667, 0.6667, 0.1078], ["N", 0.3333, 1.0, 0.1078], ["N", 0.1667, 0.1667, 0.1078], ["N", 0.3333, 0.5, 0.1078], ["N", 0.5, 0.8333, 0.1078], ["N", 0.5, 0.3333, 0.1078], ["N", 0.6667, 0.6667, 0.1078], ["N", 0.8333, 1.0, 0.1078], ["N", 0.6667, 0.1667, 0.1078], ["N", 0.8333, 0.5, 0.1078], ["N", 0.0, 0.8333, 0.1078], ["N", 1.0, 0.3333, 0.1078], ["Ga", 0.1667, 0.6667, 0.1439], ["Ga", 0.3333, 1.0, 0.1439], ["Ga", 0.1667, 0.1667, 0.1439], ["Ga", 0.3333, 0.5, 0.1439], ["Ga", 0.5, 0.8333, 0.1439], ["Ga", 0.5, 0.3333, 0.1439], ["Ga", 0.6667, 0.6667, 0.1439], ["Ga", 0.8333, 1.0, 0.1439], ["Ga", 0.6667, 0.1667, 0.1439], ["Ga", 0.8333, 0.5, 0.1439], ["Ga", 0.0, 0.8333, 0.1439], ["Ga", 1.0, 0.3333, 0.1439], ["N", 0.0, 0.5, 0.1557], ["N", 0.1667, 0.8333, 0.1557], ["N", 0.0, 0.0, 0.1557], ["N", 0.1667, 0.3333, 0.1557], ["N", 0.3333, 0.6667, 0.1557], ["N", 0.3333, 0.1667, 0.1557], ["N", 0.5, 0.5, 0.1557], ["N", 0.6667, 0.8333, 0.1557], ["N", 0.5, 0.0, 0.1557], ["N", 0.6667, 0.3333, 0.1557], ["N", 0.8333, 0.6667, 0.1557], ["N", 0.8333, 0.1667, 0.1557], ["Ga", 0.0, 0.5, 0.1919], ["Ga", 0.1667, 0.8333, 0.1919], ["Ga", 0.0, 0.0, 0.1919], ["Ga", 0.1667, 0.3333, 0.1919], ["Ga", 0.3333, 0.6667, 0.1919], ["Ga", 0.3333, 0.1667, 0.1919], ["Ga", 0.5, 0.5, 0.1919], ["Ga", 0.6667, 0.8333, 0.1919], ["Ga", 0.5, 0.0, 0.1919], ["Ga", 0.6667, 0.3333, 0.1919], ["Ga", 0.8333, 0.6667, 0.1919], ["Ga", 0.8333, 0.1667, 0.1919], ["N", 0.1667, 0.6667, 0.2037], ["N", 0.3333, 1.0, 0.2037], ["N", 0.1667, 0.1667, 0.2037], ["N", 0.3333, 0.5, 0.2037], ["N", 0.5, 0.8333, 0.2037], ["N", 0.5, 0.3333, 0.2037], ["N", 0.6667, 0.6667, 0.2037], ["N", 0.8333, 1.0, 0.2037], ["N", 0.6667, 0.1667, 0.2037], ["N", 0.8333, 0.5, 0.2037], ["N", 0.0, 0.8333, 0.2037], ["N", 1.0, 0.3333, 0.2037], ["H", 0.3333, 1.0, 0.2225], ["H", 0.1667, 0.1667, 0.2225], ["H", 0.3333, 0.5, 0.2225], ["H", 0.5, 0.8333, 0.2225], ["H", 0.6667, 0.6667, 0.2225], ["H", 0.6667, 0.1667, 0.2225], ["H", 0.8333, 0.5, 0.2225], ["H", 0.0, 0.8333, 0.2225], ["H", 1.0, 0.3333, 0.2225], ["O", 0.1488, 0.9344, 0.7578], ["Sr", 0.1559, 0.5829, 0.8277], ["Sr", 0.4368, 0.4303, 0.564], ["N", 0.1308, 0.8115, 0.9621], ["N", 0.1419, 0.6109, 0.5997], ["O", 0.3127, 0.9451, 0.9149], ["O", 0.974, 0.8891, 0.9118], ["O", 0.4179, 0.2811, 0.9199], ["Sr", 0.6927, 0.7055, 0.7266], ["O", 0.4627, 0.3667, 0.6606], ["Sr", 0.617, 0.7556, 0.9548], ["Sr", 0.8672, 0.5461, 0.5824], ["Sr", 0.3082, 0.4102, 0.6864], ["N", 0.8637, 0.2968, 0.7586], ["Sr", 0.0473, 0.3551, 0.578], ["O", 0.6434, 0.7624, 0.913], ["O", 0.5325, 0.1207, 0.6415], ["Mg", 0.944, 0.1691, 0.747], ["O", 0.7206, 0.2885, 0.865], ["Sr", 0.0388, 0.2196, 0.8488], ["Mg", 0.7347, 0.2422, 0.7909], ["O", 0.84, 0.4267, 0.6773], ["N", 0.0663, 0.0649, 0.9652], ["Sr", 0.2251, 0.106, 0.7208], ["O", 0.1759, 0.7889, 0.8711], ["Sr", 0.9171, 0.7538, 0.8475], ["N", 0.1951, 0.6197, 0.9158], ["Mg", 0.0498, 0.6129, 0.8891], ["Mg", 0.2757, 0.0972, 0.8455], ["Mg", 0.322, 0.7944, 0.8976], ["Sr", 0.3933, 0.881, 0.6256], ["Mg", 0.0968, 0.7594, 0.6211], ["Mg", 0.5099, 0.8321, 0.5707], ["O", 0.39, 0.8718, 0.7459], ["O", 0.8795, 0.5908, 0.903], ["Mg", 0.3552, 0.8724, 0.852], ["Sr", 0.6795, 0.0611, 0.8443], ["Sr", 0.3065, 0.0773, 0.9496], ["O", 0.1838, 0.4925, 0.7883], ["O", 0.9364, 0.5793, 0.8242], ["Sr", 0.731, 0.1246, 0.6296], ["Mg", 0.652, 0.1356, 0.9505], ["O", 0.7915, 0.9653, 0.7385], ["N", 0.3782, 0.8761, 0.553], ["O", 0.0687, 0.6312, 0.7351], ["Sr", 0.931, 0.6845, 0.672], ["O", 0.4693, 0.1349, 0.7188], ["N", 0.0744, 0.2177, 0.7162], ["Mg", 0.1814, 0.1061, 0.7792], ["O", 0.2518, 0.5875, 0.6965], ["Sr", 0.5623, 0.5918, 0.8309], ["N", 0.3503, 0.2415, 0.7601], ["Mg", 0.5863, 0.2853, 0.8414], ["N", 0.8162, 0.622, 0.7601], ["Sr", 0.2264, 0.7278, 0.7739], ["Mg", 0.7864, 0.5745, 0.7995], ["Mg", 0.181, 0.4638, 0.893], ["O", 0.816, 0.708, 0.964], ["Sr", 0.2056, 0.9677, 0.5689], ["Sr", 0.354, 0.2023, 0.6272], ["Sr", 0.9589, 0.4651, 0.6365], ["O", 0.0414, 0.4497, 0.8672], ["O", 0.6819, 0.393, 0.5532], ["Mg", 0.3755, 0.0471, 0.7558], ["O", 0.6909, 0.6738, 0.8685], ["Mg", 0.7939, 0.7132, 0.901], ["O", 0.3259, 0.8131, 0.8174], ["Mg", 0.3997, 0.0133, 0.8103], ["N", 0.3774, 0.4248, 0.6054], ["O", 0.6374, 0.7923, 0.553], ["N", 0.0847, 0.2662, 0.9139], ["N", 0.6688, 0.3278, 0.9596], ["O", 0.2233, 0.9556, 0.6123], ["Sr", 0.5069, 0.1555, 0.8946], ["O", 0.3494, 0.4718, 0.8799], ["Mg", 0.155, 0.9296, 0.8938], ["O", 0.1573, 0.7315, 0.6555], ["O", 0.6568, 0.0858, 0.9159], ["Sr", 0.6243, 0.053, 0.7428], ["Mg", 0.0057, 0.31, 0.7893], ["Sr", 0.87, 0.8854, 0.778], ["Mg", 0.8741, 0.4002, 0.8424], ["Mg", 0.2493, 0.6214, 0.6618], ["O", 0.3602, 0.1922, 0.5531], ["N", 0.5314, 0.1229, 0.7823], ["O", 0.8109, 0.1241, 0.965], ["O", 0.0514, 0.4552, 0.9688], ["Sr", 0.5569, 0.5704, 0.6348], ["N", 0.0179, 0.6719, 0.5434], ["Sr", 0.9354, 0.5616, 0.9457], ["Mg", 0.9973, 0.0658, 0.8966], ["O", 0.1464, 0.431, 0.648], ["O", 0.7842, 0.7469, 0.813], ["N", 0.9476, 0.8377, 0.7073], ["N", 0.6022, 0.4135, 0.8144], ["O", 0.8298, 0.3106, 0.6014], ["Sr", 0.6385, 0.1733, 0.5709], ["Mg", 0.1992, 0.6723, 0.5638], ["Sr", 0.2657, 0.7933, 0.7094], ["O", 0.4703, 0.9933, 0.9648], ["O", 0.4833, 0.8301, 0.8757], ["O", 0.3748, 0.6998, 0.9661], ["Mg", 0.2787, 0.2817, 0.8971], ["Mg", 0.6652, 0.938, 0.8976], ["Mg", 0.9966, 0.765, 0.7389], ["O", 0.0127, 0.9858, 0.5528], ["O", 0.617, 0.9615, 0.5975], ["Mg", 0.928, 0.0076, 0.7105], ["Sr", 0.5756, 0.3636, 0.7414], ["O", 0.8433, 0.1687, 0.5543], ["O", 0.4834, 0.4989, 0.9644], ["Mg", 0.9076, 0.4975, 0.7548], ["O", 0.8895, 0.6536, 0.6245], ["O", 0.4792, 0.4908, 0.7213], ["Mg", 0.2861, 0.7913, 0.9467], ["Mg", 0.4539, 0.2608, 0.7932], ["Sr", 0.2456, 0.4763, 0.9462], ["O", 0.8381, 0.0619, 0.877], ["Sr", 0.8276, 0.9668, 0.5747], ["Mg", 0.9895, 0.8693, 0.9491], ["Sr", 0.8612, 0.2817, 0.8993], ["O", 0.2667, 0.0978, 0.8101], ["Sr", 0.282, 0.416, 0.7514], ["Sr", 0.0098, 0.4168, 0.7058], ["N", 0.4489, 0.0796, 0.8477], ["Mg", 0.5186, 0.6558, 0.8849], ["Mg", 0.2731, 0.5264, 0.6186], ["Mg", 0.5516, 0.3985, 0.9446], ["Sr", 0.587, 0.2655, 0.6783], ["N", 0.8738, 0.2514, 0.8195], ["Mg", 0.9858, 0.1677, 0.9475], ["N", 0.219, 0.5065, 0.5456], ["O", 0.4164, 0.6815, 0.641], ["O", 0.0276, 0.146, 0.7779], ["N", 0.1641, 0.1, 0.8739]]}, "definitions": "The barrier for holes is the channel's valence edge less the insulator's, and that for electrons is the insulator's conduction edge less the channel's. By our own rule, the glass's valence edge passes over one filled level for every 20 anions, which in oxides usually puts it 0.2 to 0.7 eV under the highest, and with nitrogen can put it further. Its conduction edge passes over up to as many empty levels that are spread over fewer than ten atoms.", "notes_on_the_results": {"known_limit": "Against 12 measured cases on GaN and SiC, ten of this method's conduction edges were within about 0.8 eV, as often high as low. MgO's was about 3 eV too low, and that of an oxide of Al and Ti 1.5 eV too high. So a change in the barrier for electrons between insulators was no better than predicting none. "}, "run_times": ["r²SCAN and HSE06 on the channel's crystal (4 atoms): 11 s on 16 vCPUs (Intel Xeon).", "melt, quench and vibrations of the glass with PET-MAD, 6 runs (116 atoms): 2,055 to 2,595 s each on 4 vCPUs (AMD EPYC).", "r²SCAN relaxation of the glass in the DFT code, 6 runs (116 atoms): 196 to 505 s each on 16 vCPUs (AMD EPYC, Intel Xeon).", "levels of the glass in the DFT code, once with HSE06 and twice with dielectric-dependent PBE0, 5 runs (116 atoms): 352 to 1,604 s each on 16 vCPUs (AMD EPYC, Intel Xeon).", "melt and quench of the insulator on the channel with PET-MAD, 10 runs (303 atoms): 872 to 2,038 s each on 16 vCPUs (AMD EPYC, Intel Xeon).", "r²SCAN relaxation of the stack in the DFT code, 10 runs (393 atoms): 488 to 1,512 s each on 16 vCPUs (AMD EPYC, Intel Xeon)."]}